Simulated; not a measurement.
{"formula": "Fe2Pd6Ge", "space_group": "Fmmm", "property": "magnetocrystalline anisotropy and orbital moments", "method": {"name": "r²SCAN with spin–orbit coupling, in the projected form, by second variation, summed by tetrahedra", "program": "dft", "known_error": "On 20 ferromagnetic metals in our tests, given their measured structures and orders, it had the measured easy direction for 16 and the anisotropy constant within a factor of two for 10, but another order can reverse its sign. r²SCAN has no unique form for spins that can tilt. On 60 random magnets with small cells, in the DFT code but with smearing, older PAW data and coarser k-meshes, the spin–orbit part in its multicollinear form, which we trust less, differed from the projected form's by a median of 21%, and had the other sign for 6. In the projected form, second variation came within 10% of self-consistent runs for 56 of the 58 of those that had both."}, "notes": ["These values belong to the calculated collinear order, which may well not be the real one, and another order would have others.", "The anisotropy field is 2K/M, the magnetic hardness is √(K/μ₀M²), and the bound on the energy product is for a coercivity as large as that field.", "The anisotropy is for 0 K, and includes the dipolar energy. We haven't tested the orbital moments against measurements.", "An element's sites are numbered as they come in the structure.", "The remaining notes are on the crystal's structure and ground state.", "r²SCAN puts the magnetic metals Cr, Fe and Co too low in energy beside many of their compounds, so one that has been made can seem unstable, most of all where that element is among its competing phases.", "r²SCAN can give a metal moments that are too large, or that the real one lacks, and can choose the wrong order."], "caution": "The crystal's structure or ground state is in some doubt; see the notes after the results.", "structure": {"cell": {"a": 4.238, "b": 9.666, "c": 12.71}, "sites": [["Fe", "8i", 0, 0, 0.3311], ["Pd", "8h", 0, 0.3499, 0], ["Pd", "16m", 0, 0.1526, 0.166], ["Ge", "4a", 0, 0, 0]], "relaxed_in": "r²SCAN", "starting_structure": "a calculated one from the Alexandria database"}, "values": {"anisotropy_constant_MJ_per_m3": 0.48, "anisotropy_energy_meV_per_magnetic_atom": 0.2, "easy_axis": "b", "hard_axis": "c", "direction_is_clear_of_the_k_point_error": true, "anisotropy_field_T": 1.7, "magnetic_hardness_parameter": 1.12, "bound_on_the_energy_product_kJ_per_m3": 97, "spin_magnetisation_T": 0.7, "orbital_moments_μB": {"spins along b": {"Fe": 0.058, "Pd1": 0.014, "Pd2": 0.024}, "spins along a": {"Fe": 0.038, "Pd1": 0.018, "Pd2": 0.021}}}, "ground_state": {"method": "r²SCAN", "program": "dft", "energy_above_hull_meV_per_atom": 40, "magnetic_order": "ferromagnetic"}, "notes_on_the_results": {"notes": ["Spin–orbit coupling is added to the collinear state by second variation. In r²SCAN the spin moments within atomic spheres are Fe 3.43, Pd1 0.12, Pd2 0.21 μB.", "The easiest direction is b. Spins along a cost 0.196 meV per magnetic atom more, and along c, the hardest, 0.259. The barrier between the first two is K = 0.48 MJ/m³, to within about 0.03 from the k-points and how they are summed.", "In meV per magnetic atom, the energy along a less that along b is made of +0.222 from spin–orbit coupling in second variation with smearing, +0.010 from removing the smearing and −0.036 from the dipolar fields between the atoms (without a sample's shape). Half the change in each element's spin–orbit energy is Fe +0.346, Pd −0.116, Ge −0.002. That splits what two elements cause together equally between them, and would add up to the first part if second order were exact.", "Orbital moments are means over a site's atoms, projected on orthogonalised (Löwdin) atomic orbitals, in second variation, and positive where parallel to the atom's spin.", "The dipolar part is summed over the spin density of the run without spin–orbit coupling. It leaves out each atom's field on itself, taking an atom to be all the points that lie nearest to it. With touching spheres as the atoms, it would be −0.035 meV per magnetic atom, in place of −0.036.", "In its projected form, r²SCAN sees the spin density only along the direction that is being tested, so a tilt of the spins away from that direction has no exchange field.", "The finest k-mesh has 2,592 points. The directions' energies are summed on it by tetrahedra, which have no smearing but converge more slowly with the k-mesh. The density, the spin and orbital moments and the elements' shares have a Gaussian smearing of 0.1 eV. The PAW data and the cutoff, of 561 eV, are the defaults of the DFT code.", "The remaining notes are on the crystal's structure and ground state.", "The crystal's relaxation moved far from the starting structure."]}, "run_times": {"this_property": ["r²SCAN single point (9 atoms, 324 k-points, spin-polarised): 34 s on 4 vCPUs (Intel Xeon).", "NumPy and SciPy, dipolar sum over the spin density: 6 s on 4 vCPUs (Intel Xeon).", "r²SCAN single point with force-theorem magnetic anisotropy, continued from the converged state (9 atoms, 324 k-points, 2,592-point k-mesh for the non-self-consistent bands, spin-polarised): 5.8 min on 4 vCPUs (Intel Xeon).", "Together these used 26 vCPU-minutes."]}}